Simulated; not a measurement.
{"formula": "PuCu2Si2", "space_group": "I4/mmm", "property": "plasma frequency and Fermi velocity", "method": {"name": "r²SCAN", "program": "The DFT code and BoltzTraP2 26.3.1", "known_error": "In our tests on 28 metals, its plasma frequencies missed the measured ones by 13% in the median and were mostly too high, most of all in the magnets Fe and FeSn, at 1.7 and 2.6 times the measured."}, "notes": ["BoltzTraP2 interpolated the bands from 7970 irreducible k-points. The sums over the Fermi surface are at 300 K, without spin–orbit coupling, averaged over magnetic domains. The plasma frequency is Drude's, unscreened. All electrons are taken to have one mean free path λ, which isn't calculated. Correlations that make electrons heavier are left out.", "In reality an actinide's 5f bands are much changed by spin–orbit coupling and by correlation, which are left out, so these figures are only a rough guide wherever those bands reach the Fermi level.", "These are the figures of the magnetic order that is given, and can change much with that order.", "The remaining notes are on the crystal's structure and ground state.", "A partly filled 5f shell has several states in r²SCAN, and a calculation can end in one that is up to 0.1 eV per atom above the lowest, with another gap and another ranking of the magnetic orders. In our tests, r²SCAN's volumes for metals with moments on plutonium ran from 6% too small to 10% too large.", "The ground state's moments on plutonium are the spins alone, without the orbital moments that spin–orbit coupling brings. The real moments on plutonium, and their order, may be quite different, and in many such metals they vanish.", "DFT can miss strong correlation in the 5f bands of plutonium, so the real states at the Fermi level may be quite different.", "r²SCAN can give a metal moments that are too large, or that the real one lacks, and can choose the wrong order."], "caution": "The crystal's structure or ground state is in some doubt; see the notes after the results.", "values": {"plasma_frequency_eV": 2.55, "rms_fermi_velocity_1e5_m_per_s": 3.51, "resistivity_times_mean_free_path_1e-16_ohm_m2": 31.1, "lowest_plasma_frequency_eV": 1.69, "highest_plasma_frequency_eV": 2.89, "resistivity_times_mean_free_path_along_best_axis_1e-16_ohm_m2": 25.4, "resistivity_times_mean_free_path_along_worst_axis_1e-16_ohm_m2": 56.3}, "structure": {"cell": {"a": 4.011, "c": 9.839}, "sites": [["Pu", "2a", 0, 0, 0], ["Cu", "4d", 0, 0.5, 0.25], ["Si", "4e", 0, 0, 0.3804]], "relaxed_in": "r²SCAN", "starting_structure": "a calculated one from the Materials Project"}, "ground_state": {"method": "r²SCAN", "program": "dft", "energy_above_hull_meV_per_atom": 0, "magnetic_order": "antiferromagnetic"}, "notes_on_the_results": {"notes": ["The plasma frequency is 2.89 eV in the ab plane and 1.69 along c, with a root mean square of 2.55. On their own k-mesh, these sums have 0.32 states per eV and atom at the Fermi level.", "The resistivity times λ is 25.4 × 10⁻¹⁶ Ω m² in the ab plane and 56.3 along c, with a harmonic mean of 31.1.", "The remaining notes are on the crystal's structure and ground state.", "Spin–orbit coupling takes the ground state's density of states at the Fermi level from 0.34 to 0.51 per eV per atom. So large a change may come from a sharp peak, and is then unreliable."]}, "run_times": {"this_property": ["r²SCAN single point with band energies, 50 runs (20 atoms, 432 k-points, spin-polarised): from 5.9 min (bands at 160 k-points) to 8.8 min (bands at 307 k-points) on 16 vCPUs, summing to 6.2 h.", "BoltzTraP2, band interpolation and Boltzmann transport, 4 runs (20 atoms, 24 bands): from 5 s (141 irreducible k-points) to 35 s (2,761 irreducible k-points) on 4 vCPUs (Intel Xeon), summing to 54 s.", "BoltzTraP2, band interpolation and Boltzmann transport (20 atoms, 24 bands, 7,970 irreducible k-points): 2.4 min on 32 vCPUs (AMD EPYC).", "Together these used 100 vCPU-hours."]}}